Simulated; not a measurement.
{"formula": "Hf4Ru3Rh", "space_group": "I4/mmm", "property": "relaxed structure and formation energy", "method": {"name": "r²SCAN", "program": "our DFT code", "known_error": "On alloys and other crystals with few anions or none in our tests, it missed measured formation enthalpies by 0.05 eV per atom and volumes by 1.5% on average. Its competing phases and elements may have used any of our builds. Put on one zero, their energies agreed within 0.13 meV per atom in nine of ten, but about one magnetic run in fifty ended in another state."}, "notes": ["A learned potential took the relaxation's first steps, and DFT finished it. No distortion of lower symmetry was looked for, except any that an order of spins or orbitals brings, so the crystal may be unstable against one.", "The values with spin–orbit coupling rest on a further run, with no atom moved. All the others leave it out. In our tests on six compounds, our DFT code and VASP differed by 0.01 eV per atom on average in the coupling's effect on the formation energy.", "The hull is built from a list of measured and predicted phases of these elements, in the same method. Most of those were relaxed by a learned potential and then loosely by DFT, which in a few left the potential's cell as it was.", "In our tests the cohesive energies of 22 transition metals missed by 0.4 eV per atom on average, and a compound carries its elements' errors in proportion.", "The states at the Fermi level are averaged over about 0.1 eV.", "A label such as Ru1 counts that element's sites, in the structure's order.", "The formation energy is relative to hcp Hf, hcp Ru and fcc Rh.", "Our list of phases has no other structure of this formula, so none was compared."], "values": {"formation_energy_eV_per_atom": -0.858, "energy_above_hull_meV_per_atom": 27, "cohesive_energy_eV_per_atom": 7.08, "band_gap_eV": 0.0, "states_at_fermi_level_per_eV_per_atom": 0.49, "unenhanced_sommerfeld_coefficient_mJ_per_K2_per_mol_of_atoms": 1.15, "density_g_per_cm3": 13.73, "volume_Å3_per_atom": 16.94, "magnetic_order": "none", "formation_energy_with_spin_orbit_eV_per_atom": -0.868, "band_gap_with_spin_orbit_eV": 0.0, "states_at_fermi_level_with_spin_orbit_per_eV_per_atom": 0.48, "dimensions_of_bonding": 3, "is_polar": false, "nearest_neighbours_Å": {"Hf–Ru": 2.8, "Hf–Rh": 2.81}, "neighbours": {"Hf": "6 Ru (4 at 2.80 and 2 at 2.81 Å), 2 Rh at 2.81 Å and 6 Hf (1 at 3.22 and 5 at 3.24 Å)", "Ru1": "8 Hf at 2.81 Å, 2 Ru at 3.23 Å and 4 Rh at 3.24 Å", "Ru2": "8 Hf at 2.80 Å, 1 Rh at 3.22 Å and 5 Ru (1 at 3.23 and 4 at 3.24 Å)", "Rh": "8 Hf at 2.81 Å and 6 Ru (2 at 3.22 and 4 at 3.24 Å)"}, "lowest_mixture_of_other_formulas": [{"formula": "HfRu", "space_group": "Pm-3m", "share_of_atoms": 0.75, "formation_energy_eV_per_atom": -0.864, "structure_is_from": "the Materials Project"}, {"formula": "HfRh", "space_group": "Cmcm", "share_of_atoms": 0.25, "formation_energy_eV_per_atom": -0.946, "structure_is_by_analogy": true}], "energy_above_that_mixture_meV_per_atom": 27}, "structure": {"cell": {"a": 4.581, "c": 12.91}, "sites": [["Hf", "8g", 0, 0.5, 0.1254], ["Ru", "2a", 0, 0, 0], ["Ru", "4e", 0, 0, 0.2502], ["Rh", "2b", 0, 0, 0.5]], "relaxed_in": "r²SCAN", "before_relaxation": {"source": "a guess, made by putting other elements into another crystal's structure, and relaxing or resizing it with learned potentials", "space_group": "I4/mmm", "cell": {"a": 4.584, "c": 12.987}, "sites": [["Hf", "8g", 0, 0.5, 0.1255], ["Ru", "2a", 0, 0, 0], ["Ru", "4e", 0, 0, 0.2508], ["Rh", "2b", 0, 0, 0.5]]}}, "notes_on_the_results": {"notes": ["The relaxed crystal is itself among the listed phases, one built by analogy with a form of Hf₄Tc₃Rh.", "No lower state came from starting with parallel or opposed spins."]}, "run_times": {"relaxation_and_ground_state": ["The learned potential PET-MAD, first guess at the structure, which DFT may not use (8 atoms): 16 s on 4 vCPUs (AMD EPYC).", "Our DFT code, r²SCAN single point, 9 runs: from 8 s (8 atoms, 243 k-points, light settings) to 39 s (16 atoms, 128 k-points, spin-polarised, light settings) on 4 vCPUs (AMD EPYC), summing to 2.3 min.", "Our DFT code, r²SCAN single point, 2 runs (16 atoms, spin-polarised, light settings): 16 s (128 k-points) and 21 s (144 k-points) on 16 vCPUs (AMD EPYC).", "Our DFT code, r²SCAN relaxation (8 atoms, 256 k-points, 5 steps): 19 s on 4 vCPUs (AMD EPYC).", "Our DFT code, r²SCAN single point with band energies (8 atoms, 400 k-points, bands at 153 k-points): 28 s on 4 vCPUs (AMD EPYC).", "Our DFT code, r²SCAN single point with density of states (8 atoms, 147 k-points, 1,176-point k-mesh for the density of states): 17 s on 4 vCPUs (AMD EPYC).", "Our DFT code, r²SCAN+SOC single point with density of states (8 atoms, 147 k-points, 1,176-point k-mesh for the density of states): 20 s on 16 vCPUs (AMD EPYC).", "Together these used 30 vCPU-minutes."]}}